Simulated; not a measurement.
{"formula": "C6H6BBrO2", "space_group": "P-1", "property": "orbital make-up of the electronic states", "method": {"name": "r²SCAN+rVV10, with Löwdin's projections of the states", "program": "our DFT code", "known_error": "In our tests on 61 crystals, our DFT code and VASP agreed within 0.05 eV on a centre and 1 point on a share nine times in ten, but another choice of orbitals often changes a share by 10 to 60% of itself, and typically moves a centre by 0.1 eV, or by 0.3 for an early metal's d and 0.7 for a metal's p."}, "notes": ["Our DFT code projects the states on free atoms' orbitals, made orthogonal by Löwdin's method, and our own script averages over energy, so counts and shares are approximate.", "A shell's centre is the mean energy of the middle 80% of its filled states, over all its element's atoms, and its marks are the means around their 10% and 90% points. Its count includes its share of the bonds, so a formally empty shell has one too.", "What a shell has below the lowest energy that is counted, as in the 2s bands of N, O and F, is left out, so its count can be short.", "Energies are from the valence-band top, and states are counted down to −12 eV. A shell may have gaps between its marks, so its centre is a mean and needn't be a level. Weight in a distant band can pull a mark far out, and the centre too.", "The shares of the highest filled and the lowest empty state are means over any states that are degenerate with them. Those within 0.3 eV can differ, since a flatter band nearby can outweigh that state.", "The rest of the states lies in shells that aren't named, such as most elements' outer s, or in no orbital, as between the atoms.", "These states are calculated without spin–orbit coupling, which would split Br 4p.", "The remaining notes are on the crystal's structure and ground state.", "In a crystal of molecules, the gap in r²SCAN+rVV10 was typically 35 to 45% narrower than by G₀W₀ in our tests."], "structure": {"cell": {"a": 4.863, "b": 6.94, "c": 10.387, "alpha": 96.93, "beta": 90.74, "gamma": 96.29}, "sites": [["C", "2i", 0.0171, 0.3959, 0.3017], ["C", "2i", 0.0375, 0.7355, 0.1758], ["C", "2i", 0.1582, 0.4228, 0.864], ["C", "2i", 0.1628, 0.5888, 0.8016], ["C", "2i", 0.2159, 0.5572, 0.3362], ["C", "2i", 0.2283, 0.724, 0.2744], ["H", "2i", 0.041, 0.8658, 0.1275], ["H", "2i", 0.2355, 0.0835, 0.4957], ["H", "2i", 0.3021, 0.4166, 0.9433], ["H", "2i", 0.3648, 0.5496, 0.4137], ["H", "2i", 0.3947, 0.8499, 0.6083], ["H", "2i", 0.3876, 0.844, 0.3023], ["B", "2i", 0.0158, 0.2206, 0.3834], ["O", "2i", 0.2168, 0.896, 0.59], ["O", "2i", 0.2604, 0.1855, 0.4371], ["Br", "2i", 0.4172, 0.8084, 0.8725]], "relaxed_in": "r²SCAN+rVV10", "starting_structure": "a measured one from the Crystallography Open Database"}, "values": {"filled_shells": {"C 2p": {"electrons_per_atom": 2.9, "centre_eV": -4.24, "lower_mark_eV": -9.0, "upper_mark_eV": -0.6}, "H 1s": {"electrons_per_atom": 0.6, "centre_eV": -5.93, "lower_mark_eV": -9.5, "upper_mark_eV": -2.7}, "B 2p": {"electrons_per_atom": 1.3, "centre_eV": -5.32, "lower_mark_eV": -8.8, "upper_mark_eV": -2.6}, "O 2p": {"electrons_per_atom": 4.9, "centre_eV": -4.7, "lower_mark_eV": -8.7, "upper_mark_eV": -2.2}, "Br 4p": {"electrons_per_atom": 5.0, "centre_eV": -2.14, "lower_mark_eV": -5.2, "upper_mark_eV": -0.6}}, "shares_within_0.3_eV_of_the_valence_band_top_percent": {"C 2p": 68, "Br 4p": 30, "O 2p": 1, "the rest": 1}, "shares_within_0.3_eV_of_the_conduction_band_bottom_percent": {"C 2p": 73, "B 2p": 13, "O 2p": 5, "Br 4p": 1, "H 1s": 1, "the rest": 6}, "shares_of_the_highest_filled_state_percent": {"C 2p": 71, "Br 4p": 28, "the rest": 1}, "shares_of_the_lowest_empty_state_percent": {"C 2p": 72, "B 2p": 15, "O 2p": 6, "Br 4p": 1, "the rest": 6}}, "ground_state": {"method": "r²SCAN+rVV10", "program": "our DFT code", "energy_above_hull_meV_per_atom": 187, "magnetic_order": "none"}, "notes_on_the_results": {"notes": ["The remaining notes are on the crystal's structure and ground state.", "Its volume ends 7% smaller than in the measured structure from which it began. The calculation leaves out thermal and zero-point expansion."]}, "run_times": {"this_property": ["Our DFT code, r²SCAN+rVV10 single point with density of states (32 atoms, 60 k-points, 576-point k-mesh for the density of states): 82 s on 16 vCPUs (Intel Xeon)."]}}